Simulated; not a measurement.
{"formula": "V4CrRu3", "space_group": "Pmmm", "property": "Mössbauer parameters", "of": {"nucleus": "99Ru"}, "method": {"name": "r²SCAN", "program": "dft", "known_error": "In our tests its isomer shifts missed 11 measured ones by 0.06 mm/s on average, of a range of 1.9."}, "notes": ["The parameters are for atoms at rest. Velocities are for the γ ray of 89.4 keV. The coupling is eQVzz, for the excited level's tabulated quadrupole moment Q of +231 mb (Stone, IAEA, INDC(NDS)-0833, 2021). A site's number counts its element's sites in the structure's order.", "The hyperfine field rests on the calculated magnetic order, leaves out its orbital and dipolar parts, which can be as large, and isn't given as a value. In our tests on two oxides, with parallel spins, it was 0.9 and 2.9 times the measured one.", "The isomer shift is against Ru metal, from the density at the nucleus by a straight line that is fitted to the measured shifts of 11 sites. Four of those are complex ions, which we calculated in salts of our own choice. We haven't compared this nucleus's calculated couplings with measured ones.", "The gradients are those of the magnetic state, whose order, uneven filling of the orbitals or slight distortion can give a site a gradient or an asymmetry that the structure's symmetry forbids.", "The remaining notes are on the crystal's structure and ground state.", "r²SCAN puts the magnetic metals Cr, Fe and Co too low in energy beside many of their compounds, so one that has been made can seem unstable, most of all where that element is among its competing phases.", "r²SCAN can give a metal moments that are too large, or that the real one lacks, and can choose the wrong order."], "structure": {"cell": {"a": 2.972, "b": 4.218, "c": 8.427}, "sites": [["V", "1a", 0, 0, 0], ["V", "1c", 0, 0, 0.5], ["V", "2r", 0, 0.5, 0.2409], ["Cr", "1f", 0.5, 0.5, 0], ["Ru", "1h", 0.5, 0.5, 0.5], ["Ru", "2s", 0.5, 0, 0.252]], "relaxed_in": "r²SCAN", "starting_structure": "a calculated one from the Alexandria database"}, "values": {"sites": {"Ru1": {"isomer_shift_mm_per_s": 0.05, "quadrupole_coupling_mm_per_s": 0.01, "Vzz_1e21_V_per_m2": 0.187, "asymmetry": 0.3, "Vzz_axis": "along a", "contact_hyperfine_field_T": null}, "Ru2": {"isomer_shift_mm_per_s": 0.15, "quadrupole_coupling_mm_per_s": 0.13, "Vzz_1e21_V_per_m2": 1.7, "asymmetry": 0.02, "Vzz_axis": "along a", "contact_hyperfine_field_T": null}}, "mean_isomer_shift_mm_per_s": 0.12}, "ground_state": {"method": "r²SCAN", "program": "dft", "energy_above_hull_meV_per_atom": 11, "magnetic_order": "ferrimagnetic"}, "notes_on_the_results": {"notes": ["At Ru1 the calculation gives a contact hyperfine field of −7.4 T, counted as positive along the crystal's net spin moment.", "At Ru2 the calculation gives a contact hyperfine field of −1.1 T, counted as positive along the crystal's net spin moment.", "By Löwdin's projections, Ru1's d orbitals hold 7.35 electrons, and dxy + dx²−y² − (dxz + dyz)/2 − dz² is 0.00, with z along the axis of Vzz; Ru2's d orbitals hold 7.34 electrons, and dxy + dx²−y² − (dxz + dyz)/2 − dz² is +0.01, with z along the axis of Vzz. These counts move charge from anions to cations, so they compare only between sites with like neighbours, and to about 0.03 electron. A positive imbalance makes Vzz more positive, but uneven p orbitals, which aren't counted, often outweigh it."]}, "run_times": {"this_property": ["r²SCAN single point with electric field gradients, 2 runs (8 atoms, spin-polarised): 83 s (1,760 k-points) and 2.5 min (3,640 k-points) on 16 vCPUs (AMD EPYC).", "r²SCAN single point (8 atoms, 840 k-points, spin-polarised): 47 s on 16 vCPUs (AMD EPYC).", "Together these used 74 vCPU-minutes."]}}